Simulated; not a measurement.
{"formula": "BaSrF4", "space_group": "R-3m", "property": "band gap", "method": {"name": "HSE06, without phonons or spin–orbit coupling, but for the values that name the coupling", "program": "dft"}, "notes": ["HSE06's band edges were sought on its k-mesh, at points where the ground state's bands lie at or near their edges, and where its own levels pointed to a narrower gap. So a place that symmetry doesn't fix is usually taken from those bands, and is only rough.", "Coordinates of k are in the reciprocal axes of the conventional cell."], "values": {"band_gap_eV": 8.7, "gap_type": "indirect", "valence_top_at": "near k = (0.26, 0, 1.04)", "conduction_bottom_at": "Γ", "least_direct_gap_eV": 8.77, "least_direct_gap_at": "Γ", "band_gap_with_spin_orbit_eV": 8.69}, "structure": {"cell": {"a": 4.244, "c": 20.75}, "sites": [["Ba", "3a", 0, 0, 0], ["Sr", "3b", 0, 0, 0.5], ["F", "6c", 0, 0, 0.1296], ["F", "6c", 0, 0, 0.3801]], "relaxed_in": "r²SCAN", "starting_structure": "a calculated one from the Alexandria database"}, "ground_state": {"method": "r²SCAN", "program": "dft", "energy_above_hull_meV_per_atom": 17, "band_gap_eV": 7.32, "magnetic_order": "none"}, "notes_on_the_results": {"notes": ["The gap with spin–orbit coupling is HSE06's, less the 0.01 eV that the coupling takes from the gap in r²SCAN on this structure."], "on_the_method": {"known_error": "In our tests on 19 halides to which it gave over 6 eV, HSE06 was 2 eV narrower than the measured gap on average."}}, "run_times": {"this_property": ["HSE06 single point with band energies (6 atoms, 49 k-points, bands at 5 k-points): 19 s on 16 vCPUs (Intel Xeon).", "r²SCAN+SOC single point with band energies (6 atoms, 108 k-points, with a search for the band edges over many further k-points): 8 s on 16 vCPUs (Intel Xeon).", "Together these used 7.2 vCPU-minutes.", "Of these, the runs added for a study of the band edges with spin–orbit coupling (methods run: r²SCAN+SOC) used 2.1 vCPU-minutes.", "A calculation may also rest on runs that weren't added for it."]}}